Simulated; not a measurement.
{"property": "core-level binding energies and their shifts (XPS)", "surface": "bare W(110)", "species": "What this step leaves on the surface.", "step": "Dissociative adsorption, on bare W(110): WF₆ dissociates at its bond to F", "equation": "WF₆ → WF₅* + F*", "notation": "A star marks what is bound to the surface.", "molecules": ["WF₆, tungsten hexafluoride"], "structure_from": "r²SCAN+rVV10 in our DFT code relaxed it, after a search with a learned potential. In that functional the step's energy is -3.77 eV, where a negative one is downhill. That doesn't show that the step occurs, and the product may have lower forms.", "series": ["Core levels after a step on several surfaces: WF₆ dissociates at its bond to F, changing the surface", "Core levels after a step on bare W(110): MF₆ dissociates at its bond to F, changing the central atom M", "Core levels after a step on bare W(110): WL₆ dissociates at its bond to L, changing the ligand L", "Core levels after a step on bare W(110): WF₆ loses one F after another, the first as it arrives from the gas, changing the number of ligands already lost"], "slab": "The slab was cut from the bulk crystal, with 4 atomic layers. The lowest 2 are held at the bulk's places. Here its cell has 65 W and 6 F in all, on 1.13 nm², which makes 0.88 of the added species per nm².", "definition": "A binding energy is the energy that takes one electron out of that atom's core shell, with the other electrons relaxed and the nuclei held, as in the main line of an X-ray photoelectron spectrum (XPS). It counts from the Fermi level. For a shift from a gas, the clean face's work function is added. A shift is this line less the other, so that a positive one is a higher binding energy. Its initial-state part is the change in the depth of the shell's Kohn–Sham level without a hole, and its final-state part is the rest, which is negative where the hole is better screened. Satellites, multiplets and vibrations are left out.", "method": "Plane-wave PAW DFT in VASP 6.6.1, in r²SCAN, RPBE and PBEsol, all on that one structure, with a cutoff of 450 eV, real-space projectors, Gaussian smearing of 0.15 eV, a Γ-centred 3×3 mesh, and the Coulomb kernel cut off across the vacuum. The PAW files are W_sv_GW and F. Each energy is the difference of two self-consistent total energies, with and without the hole (ΔSCF). The hole is spherical and has no spin, and the rest of the core is frozen. The runs have no spin. The electron goes to the Fermi level. Our own classical correction, for a charge and its mirror image with the calculated dipole, takes out the repulsion of the hole's periodic images. Charges are Bader's, from critic2, and count the hole's own. They're only a rough guide to a shift, since a hole makes its atom's basin swell, and the border between two atoms of one element moves easily. So a species' gain of Bader electrons overstates what the hole draws from the slab, most of all where its atom is bonded to the surface. A bond here is a distance within about 0.4 Å of the sum of two covalent radii.", "scale": "The calculation gives only differences, so each functional is made to match one measured line of each element, which no shift depends on: W 4f7/2 at 31.4 eV from the Fermi level in tungsten (as given by the X-Ray Data Booklet); F 1s at 694.31 eV in HF gas (as given by Beach, 1985).", "known_errors": "Our lab check was on faces of metals, clean and with atoms or small molecules. r²SCAN missed 19 measured shifts of the substrate's own top atoms by 0.07 eV on average, or 20% of their mean size (RPBE by 0.06 eV and PBEsol by 0.06 eV), and by 0.1 at most, and had the right sign in 15 of the 15 of 0.2 eV or more. It missed 34 binding energies by 0.20 eV on average, or 0.05% (RPBE by 0.26 eV and PBEsol by 0.27 eV), and by 0.7 at most. In a change of those from one species or surface to another it missed by 0.29 eV, or 23% of the changes' mean size. That met our own marks. It had no case like this one, with such a species on this sort of substrate, so these values' errors may be larger. A transition metal's own line in a compound is less sure: r²SCAN missed 6 measured shifts of Ti, Cr, Fe and Co between gases by 0.45 eV on average, or 18% (HSE06 by 0.30 eV). On the molecules by which we chose the PAW files, r²SCAN's shifts differed on average from those of all-electron PySCF, whose whole core relaxes, by 0.07 eV for W (1%; 4 molecules; 0.03 eV in the final-state part alone) and 0.03 eV for F (3%; 8 molecules; 0.01 eV in the final-state part alone). In tests on Al, Cu or Ru, a line moved by 0.02 eV on average and 0.07 at most with the holes twice as far apart, at the same coverage (6 holes, in PBEsol); by 0.01 eV on average and 0.02 at most with a finer k-mesh (6 holes, in PBEsol); by 0.04 eV on average and 0.14 at most with a cutoff of 600 eV and exact projectors (6 holes, in r²SCAN). At the top of a tall species the holes' distance moved one by 0.11 eV. No thicker slab of a metal was tested. No shift of a surface species from a free molecule was checked against measurements, and such a one also has the error of the face's vacuum level. The lines are for this coverage, and include the field of the species in the other cells. In three PBEsol tests outside metals, a quarter of the coverage moved a line by 0.14 to 0.37 eV, or 14 to 27% of the species' change to the vacuum level. A line also depends on its structure: bonds 0.02 Å shorter moved one molecule's Hf 4f by 0.22 eV.", "substrate": {"about": "Its own lines are of a hole in a supercell of 64 atoms of the bulk crystal, at the slab's calculated lattice. The scales' crystals have lattices of their own, so even a pure metal's line can differ a little from the one that sets its scale.", "binding_energy_eV": {"W 4f7/2": {"r²SCAN": 31.39, "RPBE": 31.39, "PBEsol": 31.39}}, "clean_face's_work_function_eV": {"r²SCAN": 4.92, "RPBE": 4.68, "PBEsol": 4.92}, "work_function_with_the_species_in_r²SCAN_eV": 5.74}, "lines": [{"line": "W 4f7/2", "atom": "W1", "which_is": "W in F5W, bonded to 5 F, and to 2 W of the surface", "atoms_like_it_with_itself": 1, "bond_lengths_ang": {"F": [1.91, 1.98, 1.98, 1.99, 2.0], "surface W": [2.65, 2.65]}, "height_over_the_clean_face's_outermost_heavy_atom_ang": 2.1, "binding_energy_eV": {"r²SCAN": 32.8, "RPBE": 32.73, "PBEsol": 32.7}, "shifts": [{"from": "the substrate's own line", "eV": {"r²SCAN": 1.4, "RPBE": 1.34, "PBEsol": 1.31}, "initial-state_part_in_r²SCAN_eV": 1.85, "final-state_part_in_r²SCAN_eV": -0.45}, {"from": "free WF6's W bonded to 6 F", "eV": {"r²SCAN": -8.16, "RPBE": -7.77, "PBEsol": -7.56}, "initial-state_part_in_r²SCAN_eV": -3.61, "final-state_part_in_r²SCAN_eV": -4.55}], "in_r²SCAN": {"bader_charge_without_and_with_the_hole_e": [1.99, 1.58], "species'_gain_of_bader_electrons_with_the_hole": 1.38, "correction_for_the_hole's_images_already_included_eV": 0.0}}, {"line": "F 1s", "atom": "F2", "which_is": "F, bonded to 2 W of the surface", "atoms_like_it_with_itself": 1, "bond_lengths_ang": {"surface W": [2.1, 2.13]}, "height_over_the_clean_face's_outermost_heavy_atom_ang": 1.6, "binding_energy_eV": {"r²SCAN": 684.33, "RPBE": 684.34, "PBEsol": 684.45}, "shifts": [{"from": "free WF6's F bonded to W", "eV": {"r²SCAN": -4.15, "RPBE": -4.11, "PBEsol": -3.97}, "initial-state_part_in_r²SCAN_eV": -0.97, "final-state_part_in_r²SCAN_eV": -3.18}], "in_r²SCAN": {"bader_charge_without_and_with_the_hole_e": [-0.72, -0.06], "species'_gain_of_bader_electrons_with_the_hole": 0.4, "correction_for_the_hole's_images_already_included_eV": 0.0}}, {"line": "F 1s", "atom": "F3", "which_is": "F in F5W, bonded to W, and to W of the surface", "atoms_like_it_with_itself": 4, "bond_lengths_ang": {"W": [1.98], "surface W": [2.2]}, "height_over_the_clean_face's_outermost_heavy_atom_ang": 2.2, "binding_energy_eV": {"r²SCAN": 684.47, "RPBE": 684.48, "PBEsol": 684.58}, "shifts": [{"from": "free WF6's F bonded to W", "eV": {"r²SCAN": -4.0, "RPBE": -3.97, "PBEsol": -3.84}, "initial-state_part_in_r²SCAN_eV": -0.87, "final-state_part_in_r²SCAN_eV": -3.13}], "in_r²SCAN": {"bader_charge_without_and_with_the_hole_e": [-0.68, -0.04], "species'_gain_of_bader_electrons_with_the_hole": 0.66, "range_of_the_like_atoms'_initial-state_shifts_from_this_one_eV": [-0.02, 0.11], "correction_for_the_hole's_images_already_included_eV": 0.0}}, {"line": "F 1s", "atom": "F4", "which_is": "F in F5W, bonded to W", "atoms_like_it_with_itself": 1, "bond_lengths_ang": {"W": [1.91]}, "height_over_the_clean_face's_outermost_heavy_atom_ang": 4.0, "binding_energy_eV": {"r²SCAN": 683.03, "RPBE": 683.15, "PBEsol": 683.22}, "shifts": [{"from": "free WF6's F bonded to W", "eV": {"r²SCAN": -5.45, "RPBE": -5.3, "PBEsol": -5.2}, "initial-state_part_in_r²SCAN_eV": -3.02, "final-state_part_in_r²SCAN_eV": -2.43}], "in_r²SCAN": {"bader_charge_without_and_with_the_hole_e": [-0.64, 0.02], "species'_gain_of_bader_electrons_with_the_hole": 0.88, "correction_for_the_hole's_images_already_included_eV": -0.11}}, {"line": "W 4f7/2", "atom": "W5", "which_is": "surface W bonded to 10 W, and to F and W of the species", "atoms_like_it_with_itself": 2, "bond_lengths_ang": {"W": "2.68 to 3.39", "species F": [2.21], "species W": [2.65]}, "height_over_the_clean_face's_outermost_heavy_atom_ang": 0.0, "binding_energy_eV": {"r²SCAN": 31.28, "RPBE": 31.29, "PBEsol": 31.3}, "shifts": [{"from": "the substrate's own line", "eV": {"r²SCAN": -0.11, "RPBE": -0.1, "PBEsol": -0.09}, "initial-state_part_in_r²SCAN_eV": -0.02, "final-state_part_in_r²SCAN_eV": -0.09}], "in_r²SCAN": {"bader_charge_without_and_with_the_hole_e": [0.21, -0.4], "correction_for_the_hole's_images_already_included_eV": 0.0}}, {"line": "W 4f7/2", "atom": "W6", "which_is": "surface W bonded to 10 W, and to F of the species", "atoms_like_it_with_itself": 4, "bond_lengths_ang": {"W": "2.70 to 3.30", "species F": [2.1]}, "height_over_the_clean_face's_outermost_heavy_atom_ang": 0.0, "binding_energy_eV": {"r²SCAN": 31.42, "RPBE": 31.42, "PBEsol": 31.43}, "shifts": [{"from": "the substrate's own line", "eV": {"r²SCAN": 0.03, "RPBE": 0.03, "PBEsol": 0.04}, "initial-state_part_in_r²SCAN_eV": 0.21, "final-state_part_in_r²SCAN_eV": -0.18}], "in_r²SCAN": {"bader_charge_without_and_with_the_hole_e": [0.25, -0.28], "range_of_the_like_atoms'_initial-state_shifts_from_this_one_eV": [-0.02, 0.06], "correction_for_the_hole's_images_already_included_eV": 0.0}}], "agreement_of_the_functionals": {"shifts_whose_sign_they_agree_on": 5, "shifts_whose_sign_they_disagree_on": 0, "other_shifts_within_0.1_eV_of_zero_in_one_or_more": 2, "their_mean_span": "0.19 eV, or 6% of the shifts' mean size"}, "clean_face's_top_atoms'_binding_energies_in_r²SCAN_eV": ["W bonded to 10 W, 0.0 Å deep: 31.16", "W bonded to 14 W, 2.2 Å deep: 31.40"], "structure": {"about": "In Å, with z along the outward normal. The atoms with lines are numbered, and the rest of the species and the slab's nearest atoms follow.", "cell_ang": [[10.951, 0.0, 0.0], [-3.65, 10.325, 0.0], [0.0, 0.0, 21.0]], "atoms": ["W1 0.00 0.00 0.00", "F2 -4.03 -0.04 -0.43", "F3 -1.18 -1.59 0.15", "F4 -0.02 0.01 1.91", "W5 1.00 1.37 -2.04", "W6 -3.68 -1.35 -2.03", "F -1.62 1.16 0.16", "F 1.16 1.60 0.15", "F 1.60 -1.16 0.21", "W -4.57 1.28 -2.01", "W -1.71 1.29 -1.99", "W 1.78 -1.27 -1.95", "W -0.96 -1.40 -2.04", "W 1.85 2.59 -4.26", "W -4.57 -2.60 -4.24", "W -2.76 -3.90 -2.11", "W -2.72 -0.03 -4.20", "W 3.72 1.27 -2.10", "W 0.01 3.92 -2.10", "W -6.45 -1.32 -2.11", "W 0.01 -0.02 -4.24", "W 2.77 3.88 -2.11", "W 2.73 0.00 -4.24", "W -5.48 -3.88 -2.08", "W -5.46 -0.02 -4.22", "W -0.88 2.56 -4.23", "W -1.85 -2.62 -4.26", "W 0.00 -3.95 -2.09"]}, "run_times": ["the ground state of a slab in VASP, in PBEsol and then RPBE and then r²SCAN (71 atoms): 5,151 s on 16 vCPUs (AMD EPYC).", "a core hole of a slab in VASP, in PBEsol and then RPBE and then r²SCAN, 6 runs (71 atoms): 5,131 to 9,987 s each on 16 vCPUs (AMD EPYC, Intel Xeon)."]}